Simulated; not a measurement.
{"formula": "Ca2Fe2C3", "space_group": "C2/m", "property": "optical response and colour of a metal", "method": {"name": "r²SCAN", "program": "dft", "known_error": "In our tests on 21 metals, its reflectance near 633 nm missed the measured one by 4 percentage points in the median, but by 19 to 28 in copper, TiN and AuAl₂, and in an earlier test by 38 in VN."}, "notes": ["The spectrum is that of independent particles, without local fields or spin–orbit coupling. The free electrons' damping isn't calculated, but taken as 0.1 eV. The transitions between bands are smeared by 0.1 eV, and their lifetimes, which would smooth peaks and dips, are left out.", "A reflectance is a flat surface's at normal incidence, and the colour is that of its mirror reflection in daylight. They and ε are means over polarisations. The film is free-standing and has that mean ε, and the sunlight is AM1.5G. The sphere is far smaller than the wavelength, and a value for a range is a mean over photon energy. The dip is the lowest clear local minimum from 390 to 750 nm, and its place is only rough.", "The lowest plasmon is taken as the first energy at which ε₁ rises through zero with an ε₂ under 2, or under 5 if that zero is sharp. The strongest peak of energy loss can lie far higher. Over 8 eV ε₁ often grazes zero, so the plasmon can be many eV wide, and another zero could have counted. Its energy hasn't been tested against measurement.", "The remaining notes are on the crystal's structure and ground state.", "r²SCAN puts the magnetic metals Cr, Fe and Co too low in energy beside many of their compounds, so one that has been made can seem unstable, most of all where that element is among its competing phases."], "structure": {"cell": {"a": 9.951, "b": 3.367, "c": 6.27, "beta": 123.58}, "sites": [["Ca", "4i", 0.431, 0, 0.6623], ["Fe", "4i", 0.1972, 0, 0.0784], ["C", "2a", 0, 0, 0], ["C", "4i", 0.2032, 0, 0.7745]], "relaxed_in": "r²SCAN", "starting_structure": "a calculated one from the Alexandria database"}, "values": {"unscreened_plasma_energy_of_free_electrons_eV": 3.55, "least_unscreened_plasma_energy_over_polarisations_eV": 1.96, "polarisation_of_plasmon_and_onset": "in the direction in which the crystal conducts best", "lowest_plasmon_eV": 10.59, "interband_onset_eV": null, "reflectance_percent": {"450 nm": 43, "550 nm": 41, "633 nm": 44, "650 nm": 43}, "permittivity_at_633_nm": {"ε1": 3.9, "ε2": 20}, "dip_in_reflectance": {"wavelength_nm": 740, "reflectance_percent": 38}, "interband_ε2": {"0.5 eV": 16, "0.75 eV": 22, "1 eV": 16, "1.25 eV": 13, "1.5 eV": 14, "2 eV": 20, "3 eV": 11, "5 eV": 6.5}, "colour_CIELAB": {"L*": 71, "a*": 3, "b*": -1, "C*": 3}, "sunlight_absorbed_by_an_opaque_piece_percent": 54, "daylight_through_a_10_nm_film_percent": 32, "width_of_hyperbolic_range_eV": 0.0, "absorption_of_a_small_sphere_in_water_um2_per_um3": {"400 to 700 nm": 13, "700 to 1350 nm": 8.6}, "mean_interband_ε2_from_800_to_2500_nm": 16}, "ground_state": {"method": "r²SCAN", "program": "dft", "energy_above_hull_meV_per_atom": 200, "magnetic_order": "none"}, "notes_on_the_results": {"notes": ["The free electrons' plasma energy is 3.55 eV (4.7 along b, 3.4 at 16° from a and 2.0 at 18° from c). The plasmon is given for light polarised in the direction in which the crystal conducts best. That polarisation's ε₁ first rises through zero at 1.55 eV, but with an ε₂ of 11 that is too damped to count as a plasmon. The lowest zero that is sharp, or has little loss, is the plasmon at 10.59 eV.", "Up to 8 eV, the mean ε₂ of the transitions between bands has local peaks of 22 at 0.8 eV and 20 at 2.0 eV. For light polarised in the direction in which the crystal conducts best, the ε₂ of the transitions between bands is already over 1 at 0.3 eV, the lowest energy that is looked at, so no onset is given. A clear window, in which it stays under 1 just above the plasmon, is looked for only where the plasmon lies under 5 eV.", "At 633 nm, by axis, ε is 2.3 + 37i at 17° from a, 4.4 + 15i along b and 5.0 + 8.9i at 51° from c. Depending on the polarisation, the reflectance runs from 23 to 64%, a contrast of 41 points.", "Between 0.5 and 5 eV, a small sphere of it in water absorbs with its most prominent peak at 1.23 eV, where its cross-section for each volume is 10 μm² per μm³ and ε is −0.49 + 5.7i for the polarisation that absorbs most. By 5 eV that cross-section has risen further, to 62. The sphere's plasmon needs ε₁ near −3.5 and a small ε₂.", "From 1.99 eV to 5.47 eV, ε₁ is negative for one polarisation and positive for another, and that is the widest of several such stretches. But to count as hyperbolic it has to be larger in size than ε₂ in both, and no such range is 0.05 eV wide. Within that stretch it comes nearest at 4.32 eV, where ε is −3.0 + 6.2i at 6° from a and 6.2 + 6.1i nearly perpendicular to the ab plane."]}, "run_times": {"this_property": ["r²SCAN single point with independent-particle optics (7 atoms, 756 k-points, 83 bands, k·p interpolation between the k-points): 1.7 min on 4 vCPUs (Intel Xeon)."]}}